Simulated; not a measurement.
{"formula": "La2NiGaO6", "space_group": "P2_1/c", "property": "Bader charges", "method": {"name": "r²SCAN+U (U = 2.4 eV on Ni), with Bader's analysis of the density", "program": "our DFT code", "known_error": "In our tests on over 100 crystals, our DFT code's and VASP's mean charges of an element differed by 0.01 e in the median, and by about 0.3 e at most, in perchlorates, where our DFT code's match a calculation with all the electrons."}, "notes": ["Sites are numbered by element in the order of the structure's list, and are given only where an element's atoms differ by 0.05 e or more.", "A Bader charge is not an oxidation state: in a salt it's usually smaller, and in an alloy it also counts how the atoms share the space.", "Our own script averages the atoms' charges, and gives any maximum of the density on a bond between two like atoms of a non-metal or metalloid to those atoms.", "The remaining notes are on the crystal's structure and ground state.", "In our tests on oxides, the gap in r²SCAN with a U missed measured ones by 0.5 eV on average, and was about as often too wide as too narrow.", "r²SCAN+U can choose the wrong magnetic order, or give one to a crystal that really has none."], "values": {"mean_charges_e": {"La": 2.16, "Ni": 1.45, "Ga": 1.99, "O": -1.29}, "charges_of_unlike_sites_e": {"O1": -1.28, "O2": -1.28, "O3": -1.33}, "mean_basin_volumes_Å3": {"La": 17.2, "Ni": 7.4, "Ga": 6.7, "O": 11.4}}, "structure": {"cell": {"a": 5.463, "b": 5.41, "c": 9.51, "beta": 123.74}, "sites": [["La", "4e", 0.2416, 0.0173, 0.7476], ["Ni", "2a", 0, 0, 0], ["Ga", "2d", 0.5, 0, 0.5], ["O", "4e", 0.1869, 0.2346, 0.4629], ["O", "4e", 0.225, 0.7259, 0.4619], ["O", "4e", 0.3274, 0.0046, 0.2606]], "relaxed_in": "r²SCAN+U (U = 2.4 eV on Ni)", "starting_structure": "a calculated one from the Alexandria database"}, "ground_state": {"method": "r²SCAN+U", "program": "our DFT code", "energy_above_hull_meV_per_atom": 27, "magnetic_order": "ferromagnetic"}, "notes_on_the_results": {"notes": ["The remaining notes are on the crystal's structure and ground state.", "The gap depends on the magnetic order: on the k-points of the final runs in r²SCAN+U, an order with opposed spins at +10.4 meV per Ni has a gap about 0.4 eV wider than the given order's."]}, "run_times": {"this_property": ["Our DFT code, r²SCAN+U single point with Bader charges (20 atoms, 192 k-points, spin-polarised): 64 s on 16 vCPUs (AMD EPYC)."]}}